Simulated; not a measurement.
{"formula": "Ag5AuF4", "space_group": "Cm", "property": "spin–orbit splittings at the band edges", "method": {"name": "r²SCAN with spin–orbit coupling", "program": "dft", "known_error": "In our tests on 11 semiconductors with no atom heavier than tellurium, r²SCAN's split-off energies were typically 5% under the measured ones (in Carrier and Wei, arXiv:cond-mat/0403409), while its gaps are usually too narrow, and its spin splittings have had only one test against measurement (Sakano et al., arXiv:1205.3005)."}, "notes": ["The bands, and so the gap, were made self-consistent with spin–orbit coupling, with no atom moved.", "Coordinates of k are in the reciprocal axes of the conventional cell.", "The remaining notes are on the crystal's structure and ground state.", "r²SCAN puts Cu's and Ag's filled d levels too high, so such a compound's gap is typically 1 to 2 eV too narrow, and can close."], "caution": "Some of these results are doubtful; see the notes after them.", "structure": {"cell": {"a": 6.188, "b": 10.458, "c": 5.45, "beta": 113.61}, "sites": [["Ag", "2a", 0, 0, 0], ["Ag", "4b", 0.0274, 0.1349, 0.4536], ["Ag", "4b", 0.1131, 0.3658, 0.9967], ["Au", "2a", 0.6495, 0, 0.4417], ["F", "4b", 0.2151, 0.1606, 0.9241], ["F", "4b", 0.4183, 0.1554, 0.5295]], "relaxed_in": "r²SCAN", "starting_structure": "a calculated one from the Alexandria database"}, "values": {"r²SCAN_gap_without_the_coupling_eV": 1.15, "r²SCAN_gap_with_the_coupling_eV": 1.05, "valence_top_at": "near k = (0.6, 0.02, −0.22)", "conduction_bottom_at": "near k = (0.49, 0.33, −0.52)", "valence_spin_splitting_meV": 24, "conduction_spin_splitting_meV": 12, "conduction_spin_splitting_coefficient_α_eV_Å": 0.23}, "ground_state": {"method": "r²SCAN", "program": "dft", "energy_above_hull_meV_per_atom": 36, "magnetic_order": "none"}, "notes_on_the_results": {"notes": ["r²SCAN's gap with the coupling, 1.05 eV, is well under HSE06's with spin–orbit coupling, 1.91, which can make the spin splittings many times too large.", "Without the coupling, neither edge is a threefold level that lies clear of the other bands, so no split-off energy is given.", "Spins at the valence edge: the band's two branches lie 24 meV apart, with their spins roughly along [0 1 0]. The edge is a valley away from the k-points at which time reversal makes them meet, so it has no linear coefficient. Of such points the band comes nearest to the edge at the zone-boundary point k = (0.5, 0.5, 0), 34 meV lower, near which its branches part by 2αk, with α of 0.15 eV Å along [3 1 −2], 0.05 roughly along [3 −2 2], and next to nothing at right angles to both.", "Spins at the conduction edge: the band's two branches lie 12 meV apart. The edge lies 0.107 Å⁻¹ from the zone-boundary point k = (0.5, 0.5, −0.5), where time reversal makes them meet, and 3.7 meV lower than the band there. Near that point they part by 2αk, with a linear coefficient α of 0.23 eV Å roughly along [3 1 −3], 0.06 roughly along [2 2 3], and next to nothing at right angles to both. The edge's offset is partly in a direction with less splitting, and parts the levels only as 0.032 Å⁻¹ would at the largest α. The spins keep mostly to one axis, roughly along [0 3 1]. Their component along it makes up 92% of their squared length, with each direction of k weighted by its splitting squared. The points that are equivalent to it, or nearly, have other axes, and over them all the share is 89%. Rashba's pattern makes up 57% of the spins' squared length, with the same weights."]}, "run_times": {"this_property": ["r²SCAN+SOC single point with band energies (10 atoms, 60 k-points, with a search for the band edges over many further k-points): 35 s on 16 vCPUs (AMD EPYC)."]}}